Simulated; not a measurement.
{"fragment": "Mo(NH3)I3", "formula": "MoH3NI3", "face": "β-Mo₂N(001)", "about": "Part of a network of reactions for the thermal atomic layer deposition of Mo2N on itself. The slab was cut from the crystal at rev-vdW-DF2's lattice (a = 4.244, c = 7.987 Å), and is 10.3 Å thick, with its lowest 67% of atoms held and Mo and N outermost. In rev-vdW-DF2 it had the lowest surface energy of 12 endings with the film's own formula, of 8 low-index faces that aren't polar, each in its smallest cell. In rev-vdW-DF2's tests of this slab with Cl, CO and an adatom, a finer k-mesh than the energies' moved an energy of adsorption by up to 0.03 eV (1.3%), a wider cell (where the site was the same) by 0.01 eV (0.4%), and more held layers by 0.01 eV (0.6%), where the percentages are of those energies' mean size. In rev-vdW-DF2 3.5% of the bulk crystal's phonon modes are imaginary, down to 125i cm⁻¹, so it may distort, though this slab didn't. By that functional's static energies this ending would take up more N wherever the film is stable, so a lone fragment here binds to a face that would probably be partly covered. Vibrations are taken on a rigid slab, so by the reduced mass the stretch of a bond to one of its N, other than H's, can be a quarter or more too low. The film is taken to be this form of the crystal, though it may grow in another, or be amorphous.", "method": "Plane-wave PAW DFT. rev-vdW-DF2 made the structures and vibrations, from starts that learned potentials proposed, and r²SCAN+rVV10, optB88-vdW and RPBE are single points on those structures. optB88-vdW is close kin to rev-vdW-DF2, so their agreement shows little, and RPBE has no dispersion, so it binds large fragments too weakly. A star marks what is adsorbed. Each fragment is alone in its cell on a clean face, where a film that grows is crowded and rough. Energies are electronic, with no zero-point energy unless they say so. The slab is Mo72N36, with its lowest 72 atoms held, in a cell of 1.08 nm² by 27.5 Å, with a dipole correction. Its k-mesh is 2×2 shifted for structures and 3×3 shifted for energies, which are extrapolated from a Gaussian smearing of 0.2 eV. Each energy had a search for lower electronic states. rev-vdW-DF2's also tested for a magnet, and the other methods have spin only where it found one. Free molecules and solids were relaxed in rev-vdW-DF2 too, in cells and meshes of their own, and each method has one cutoff for them and the slab. Atoms count as bonded within 1.22 times the sum of their covalent radii plus 0.1 Å, and hollows of different stacking aren't told apart. Wavenumbers are with the slab held still, so by the reduced mass the stretch of a bond to one of its atoms is too low, by up to about half where that atom is much the lighter.", "search": "The learned potential PET-MAD relaxed 112 starts, which were made by docking it at random sites. It then tried 96 changes to the lowest. Another learned potential relaxed 144 more starts. DFT relaxed 7 of the proposed structures.", "known_errors": ["Against 9 binding energies of H, O and small molecules on Ru, Rh and Ir, derived from measurements, the mean absolute error was 0.33 eV (29% of the mean size) in rev-vdW-DF2, 0.49 (43%) in r²SCAN+rVV10, 0.33 (29%) in optB88-vdW and 0.29 (25%) in RPBE. In rev-vdW-DF2, all of them were too strong. RPBE's error is mostly that of NH₃ and two alkanes, which it binds too weakly or not at all. In rev-vdW-DF2, 7 differences between them of over 0.2 eV (0.61 on average) were 25% off, and 100% had the right sign. So rev-vdW-DF2 missed our pass mark (0.2 eV and 25%, with differences under 50% off and 85% right in sign). Trends between faces are barely tested. No measured case had a halogen, a precursor or a large ligand, or was on Mo or a compound.", "In all 26 whole reactions that were checked against tabulated enthalpies (of metal halides, carbonyls and RuO₄), all four methods put the way from the gaseous precursor to the film too far uphill, by a mean 1.6 to 1.9 eV a molecule (47% to 57% of the mean size). Their spread doesn't show this error, and how it's shared among the steps is unknown.", "A random 75 early fragments were searched again, about three times as hard and from another seed. In rev-vdW-DF2 that found a state over 0.1 eV lower (3% of a mean formation energy) in 6 of them, by at most 0.8 eV. The larger ones among them had had about 50 to 65 starts on PET-MAD, where later ones have 112."], "first_starts_that_became_something_else_on_PET-MAD": {"Mo(NH3)I2* + I*": 69, "Mo(NH3)I* + 2 I*": 13, "Mo(NH3)* + 3 I*": 7, "MoI* + NH3* + 2 I*": 4, "others": 4}, "formation_energy_eV": {"reaction": "Mo(solid) + 3 HI(g) + NH3(g) → Mo(NH3)I3* + 1.5 H2(g)", "rev-vdW-DF2": -5.82, "r²SCAN+rVV10": -6.67, "optB88-vdW": -6.13, "RPBE": -3.51, "range": "3.16 eV, 57% of their mean size (0.85 eV without RPBE)", "signs": "agree"}, "in_rev-vdW-DF2": {"bonded": "Mo to 2 Mo; I to 2 Mo (×2); I to 1 Mo", "bonds_to_the_slab_Å": {"Mo1–Mo(s)": [2.21, 3.37], "I2–Mo(s)": [2.87, 2.97], "I3–Mo(s)": [2.92, 3.15], "I4–Mo(s)": [2.89]}, "own_bonds_Å": {"Mo1–I2": 2.92, "Mo1–I3": 2.79, "Mo1–I4": 2.82, "Mo1–N5": 2.23, "N5–H6": 1.03, "N5–H7": 1.03, "N5–H8": 1.03}, "bader_charge_e": -0.59, "bader_charges_e": {"Mo1": 0.65, "I2": -0.43, "I3": -0.43, "I4": -0.45, "N5": -1.06, "H6": 0.39, "H7": 0.37, "H8": 0.38}, "work_function_eV": {"clean": 4.15, "with_it": 3.62}, "d_band_centre_of_the_bonded_atoms_when_clean_eV": -0.3, "moment_of_the_cell_μB": 0.53, "largest_move_of_a_slab_atom_Å": 0.37, "wavenumbers_cm-1": "28 30 47 61 71 87 90 108 115 121 146 153 170 192 226 391 607 637 1195 1570 1590 3242 3357 3408", "structure_Å": "Mo1 0.00 0.00 2.13; I2 -2.59 -1.35 2.19; I3 -0.96 2.61 2.34; I4 1.15 -2.55 2.46; N5 1.85 0.90 3.00; H6 2.28 1.48 2.27; H7 1.69 1.50 3.82; H8 2.53 0.18 3.26; Mo(s) -2.29 -0.05 -0.34; Mo(s) 0.64 0.04 0.02; Mo(s) -2.37 -3.03 -0.25; Mo(s) 0.69 2.98 -0.32; Mo(s) -2.27 2.95 -0.24; Mo(s) 0.74 -2.96 -0.37"}, "doubts": ["Some of these results are doubtful; see the notes after them."], "notes_on_the_results": {"doubts": ["It has a moment in r²SCAN+rVV10 that differs from rev-vdW-DF2's by over 2 μB, so that energy may include the slab's own magnetism.", "In DFT 5 of its 7 starts didn't stay whole, and the lowest of those became Mo(NH3)I2* + I*, so this minimum may be a high and short-lived one, whose energy is no guide to how strongly the face binds it."]}, "run_times": ["a search for a fragment's poses with the learned potential PET-MAD (116 atoms): 1,046 s on 16 vCPUs (Intel Xeon).", "relaxations with a learned potential, and not DFT (116 atoms): 29 s on one shared H100.", "rev-vdW-DF2 relaxation of a slab, 8 runs (108 to 116 atoms): 56 to 2,354 s each on 16 vCPUs (AMD EPYC, Intel Xeon).", "rev-vdW-DF2 single point on a slab, with a search for lower electronic states, 2 runs (108 atoms): 31 to 1,487 s each on 16 vCPUs (AMD EPYC, Intel Xeon).", "r²SCAN+rVV10 single point on a slab, with a search for lower electronic states (108 atoms): 227 s on 16 vCPUs (AMD EPYC).", "optB88-vdW single point on a slab, with a search for lower electronic states (108 atoms): 95 s on 16 vCPUs (Intel Xeon).", "RPBE single point on a slab, with a search for lower electronic states (108 atoms): 122 s on 16 vCPUs (Intel Xeon).", "rev-vdW-DF2 single point on a slab, with a search for lower electronic states (116 atoms): 244 s on 32 vCPUs (AMD EPYC).", "rev-vdW-DF2 force constants of an adsorbate by finite differences in the DFT code, 2 runs (116 atoms): 1,302 to 1,799 s each on 16 vCPUs (AMD EPYC, Intel Xeon).", "r²SCAN+rVV10 single point on a slab, with a search for lower electronic states (116 atoms): 2,496 s on 32 vCPUs (AMD EPYC).", "optB88-vdW single point on a slab, with a search for lower electronic states (116 atoms): 282 s on 32 vCPUs (AMD EPYC).", "RPBE single point on a slab, with a search for lower electronic states (116 atoms): 240 s on 32 vCPUs (AMD EPYC)."]}